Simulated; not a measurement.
{"formula": "Ca3Pd8Cu", "space_group": "R3m", "property": "electric field gradients and quadrupole couplings", "method": {"name": "r²SCAN", "program": "our DFT code", "known_error": "In our tests on 74 crystals, 83 quadrupole couplings of various elements lay typically 10% from the measured ones, and within 25% four times in five, though small ones can be far off."}, "notes": ["The gradients are for atoms at rest. Vzz is the tensor's principal value of largest size. A coupling is the size of eQVzz/h, for the isotope's tabulated quadrupole moment Q (Stone, IAEA, INDC(NDS)-0833, 2021). A site's number counts its element's sites in the structure's order."], "caution": "Some of these results are doubtful; see the notes after them.", "structure": {"cell": {"a": 5.361, "c": 26.159}, "sites": [["Ca", "3a", 0, 0, 0], ["Ca", "3a", 0, 0, 0.1301], ["Ca", "3a", 0, 0, 0.518], ["Pd", "3a", 0, 0, 0.3174], ["Pd", "3a", 0, 0, 0.8179], ["Pd", "9b", 0.1669, 0.8331, 0.4004], ["Pd", "9b", 0.1667, 0.8333, 0.9021], ["Cu", "3a", 0, 0, 0.6479]], "relaxed_in": "r²SCAN", "starting_structure": "a calculated one from the Alexandria database"}, "values": {"sites": {"Ca1": {"Vzz_1e21_V_per_m2": 0.91, "asymmetry": 0.0, "isotope": "43Ca", "quadrupole_coupling_size_MHz": 0.899, "highest_NQR_line_MHz": 0.193}, "Ca2": {"Vzz_1e21_V_per_m2": 0.17, "asymmetry": 0.0, "isotope": "43Ca", "quadrupole_coupling_size_MHz": 0.165, "highest_NQR_line_MHz": 0.035}, "Ca3": {"Vzz_1e21_V_per_m2": 1.07, "asymmetry": 0.0, "isotope": "43Ca", "quadrupole_coupling_size_MHz": 1.05, "highest_NQR_line_MHz": 0.225}, "Pd1": {"Vzz_1e21_V_per_m2": -4.09, "asymmetry": 0.0, "isotope": "105Pd", "quadrupole_coupling_size_MHz": 65.2, "highest_NQR_line_MHz": 19.6}, "Pd2": {"Vzz_1e21_V_per_m2": -9.36, "asymmetry": 0.0, "isotope": "105Pd", "quadrupole_coupling_size_MHz": 149, "highest_NQR_line_MHz": 44.8}, "Pd3": {"Vzz_1e21_V_per_m2": -7.29, "asymmetry": 0.62, "isotope": "105Pd", "quadrupole_coupling_size_MHz": 116, "highest_NQR_line_MHz": 32.8}, "Pd4": {"Vzz_1e21_V_per_m2": -8.86, "asymmetry": 0.3, "isotope": "105Pd", "quadrupole_coupling_size_MHz": 141, "highest_NQR_line_MHz": 41.7}, "Cu": {"Vzz_1e21_V_per_m2": -0.81, "asymmetry": 0.0, "Vzz_axis": "along c", "isotope": "63Cu", "quadrupole_coupling_size_MHz": 4.29, "highest_NQR_line_MHz": 2.15}}}, "ground_state": {"method": "r²SCAN", "program": "our DFT code", "energy_above_hull_meV_per_atom": 65, "magnetic_order": "none"}, "notes_on_the_results": {"notes": ["By Löwdin's projections, Cu's d orbitals hold 9.84 electrons, and dxy + dx²−y² − (dxz + dyz)/2 − dz² is +0.01, with z along the axis of Vzz. These counts move charge from anions to cations, so they compare only between sites with like neighbours, and to about 0.03 electron. A positive imbalance makes Vzz more positive, but uneven p orbitals, which aren't counted, often outweigh it.", "The gradient at Pd1, Pd2, Pd3 and Pd4 is what is left of large parts that cancel. In our repeats of gradients over 0.3 × 10²¹ V/m² that passed our other checks, our DFT code's and VASP's sizes differed by over a quarter at 3 of 36 sites of Pd and 12 of 55 of Pt.", "At Ca1, Ca2, Ca3, Pd1, Pd2, Pd3 and Pd4, a coarser mesh of k-points may change the gradient by up to a quarter, or by 0.04 × 10²¹ V/m² where it is small."]}, "run_times": {"this_property": ["Our DFT code, r²SCAN single point with electric field gradients (12 atoms, 864 k-points): 59 s on 16 vCPUs (Intel Xeon).", "Our DFT code, r²SCAN single point with electric field gradients (12 atoms, 500 k-points): 91 s on 4 vCPUs (Intel Xeon).", "Our DFT code, r²SCAN single point (12 atoms, 500 k-points): 2.1 min on 4 vCPUs (Intel Xeon).", "Together these used 30 vCPU-minutes."]}}